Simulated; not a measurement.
{"formula": "TiTa3O6", "space_group": "R-3", "property": "phonon spectrum", "method": {"name": "harmonic phonons by finite displacements in r²SCAN+U", "program": "The DFT code for the forces and phonopy 4.13 for the interpolation, with our own scripts for the force constants and sums", "known_error": "In our tests of r²SCAN on insulators without moments, the highest optical frequency at Γ, without any longitudinal shift, was typically 1.3% from the measured one (91 crystals) and the entropy at 298 K 1.2% (62), with nine in ten within about 6 and 4%, but one soft polar mode was 30% too low."}, "notes": ["The force constants are from frozen waves at 4 distinct wavevectors, on a superlattice that is at least 13 Å across.", "The LO–TO splitting is from Born charges and ε∞ found by perturbation theory with r²SCAN+U.", "The optical frequencies at Γ are without the shift of the longitudinal modes.", "The sums over the modes are given whether or not the crystal survives to each temperature, and leave out anharmonicity and thermal expansion.", "An instability between the calculated wavevectors could be missed, as could a weak one to a uniform strain.", "The Debye temperature is that of a Debye spectrum with the same mean frequency, and can lie far from the usual one, which rests on the sound waves.", "The dispersion's lines are in the reciprocal axes of the conventional cell, and run from Γ up to the wave that doubles the primitive cell. A point with * is interpolated, which is least sure for the lowest branches, and can make a real mode imaginary. At ζ = 0 the longitudinal modes have their shift for that direction.", "Wavevectors q are in the reciprocal axes of the conventional cell.", "The values leave out spin–orbit coupling.", "The remaining notes are on the crystal's structure and ground state.", "In our tests on oxides, the gap in r²SCAN with a U missed measured ones by 0.5 eV on average, and was about as often too wide as too narrow."], "values": {"has_imaginary_modes": false, "highest_frequency_cm-1": 753, "optical_frequencies_at_gamma_cm-1": [112, 125, 125, 156, 156, 156, 156, 164, 167, 197, 197, 211, 218, 218, 234, 238, 257, 257, 257, 261, 261, 278, 278, 303, 303, 318, 329, 337, 337, 346, 346, 372, 388, 419, 425, 425, 429, 430, 430, 450, 450, 462, 468, 468, 473, 567, 567, 567, 589, 591, 591, 646, 646, 650, 650, 718, 730], "highest_longitudinal_frequency_at_gamma_cm-1": 752, "frequencies_at_zone_boundary_cm-1": {"q = (1/2, 0, 1/2)": [53, 61, 99, 115, 116, 126, 149, 154, 162, 169, 170, 174, 179, 197, 201, 220, 229, 238, 240, 245, 249, 254, 269, 270, 280, 285, 296, 307, 310, 317, 335, 348, 349, 352, 388, 390, 421, 421, 426, 431, 431, 440, 446, 455, 466, 467, 471, 487, 564, 565, 579, 581, 587, 600, 644, 649, 653, 722, 724, 751], "q = (0, 1/2, 1)": [84, 96, 97, 104, 126, 132, 146, 147, 160, 166, 166, 179, 191, 198, 204, 219, 230, 233, 233, 242, 247, 252, 254, 269, 276, 277, 296, 304, 310, 313, 333, 333, 354, 355, 390, 404, 414, 422, 428, 432, 439, 448, 451, 455, 457, 468, 475, 503, 557, 570, 575, 575, 592, 594, 644, 653, 655, 718, 722, 748], "q = (0, 0, 3/2)": [91, 98, 98, 110, 110, 136, 145, 145, 176, 176, 180, 180, 182, 194, 199, 217, 218, 218, 242, 250, 250, 251, 254, 254, 283, 283, 289, 290, 290, 328, 340, 340, 349, 349, 389, 418, 422, 429, 429, 435, 435, 440, 451, 451, 470, 478, 478, 493, 561, 561, 572, 582, 582, 654, 654, 655, 655, 660, 717, 746]}, "dispersion_cm-1": {"(ζ, 0, 0)": {"ζ = 0": [0, 0, 0, 112, 125, 125, 156, 156, 156, 164, 166, 167, 197, 197, 211, 218, 224, 234, 238, 257, 257, 261, 261, 261, 278, 295, 303, 303, 318, 329, 337, 346, 346, 356, 372, 388, 419, 425, 425, 429, 430, 437, 450, 462, 467, 468, 468, 473, 567, 567, 581, 589, 591, 591, 646, 646, 650, 718, 730, 752], "ζ = 3/4*": [71, 85, 95, 107, 117, 131, 144, 151, 160, 165, 173, 182, 190, 195, 202, 218, 223, 228, 240, 247, 251, 255, 257, 264, 277, 282, 290, 298, 306, 324, 334, 341, 348, 355, 389, 404, 420, 426, 431, 432, 437, 440, 446, 455, 465, 468, 475, 496, 561, 563, 574, 581, 587, 614, 648, 653, 655, 702, 722, 746], "ζ = 3/2": [84, 96, 97, 104, 126, 132, 146, 147, 160, 166, 166, 179, 191, 198, 204, 219, 230, 233, 233, 242, 247, 252, 254, 269, 276, 277, 296, 304, 310, 313, 333, 333, 354, 355, 390, 404, 414, 422, 428, 432, 439, 448, 451, 455, 457, 468, 475, 503, 557, 570, 575, 575, 592, 594, 644, 653, 655, 718, 722, 748]}, "(ζ, ζ, 0)": {"ζ = 0": [0, 0, 0, 112, 125, 125, 156, 156, 156, 164, 166, 167, 197, 197, 211, 218, 224, 234, 238, 257, 257, 261, 261, 261, 278, 295, 303, 303, 318, 329, 337, 346, 346, 356, 372, 388, 419, 425, 425, 429, 430, 437, 450, 462, 467, 468, 468, 473, 567, 567, 581, 589, 591, 591, 646, 646, 650, 718, 730, 752], "ζ = 1/3*": [69, 92, 101, 108, 112, 127, 147, 155, 160, 169, 172, 178, 185, 191, 203, 226, 226, 234, 238, 242, 249, 252, 257, 268, 279, 287, 297, 302, 312, 314, 332, 339, 352, 355, 392, 395, 417, 419, 427, 432, 440, 444, 448, 453, 462, 466, 472, 497, 560, 566, 574, 581, 590, 594, 642, 652, 657, 721, 724, 747], "ζ = 1/2": [84, 96, 97, 104, 126, 132, 146, 147, 160, 166, 166, 179, 191, 198, 204, 219, 230, 233, 233, 242, 247, 252, 254, 269, 276, 277, 296, 304, 310, 313, 333, 333, 354, 355, 390, 404, 414, 422, 428, 432, 439, 448, 451, 455, 457, 468, 475, 503, 557, 570, 575, 575, 592, 594, 644, 653, 655, 718, 722, 748]}, "(0, 0, ζ)": {"ζ = 0": [0, 0, 0, 112, 125, 125, 156, 156, 156, 156, 166, 167, 197, 197, 211, 218, 218, 234, 238, 257, 257, 259, 261, 261, 278, 278, 303, 303, 318, 332, 337, 337, 346, 346, 379, 388, 425, 425, 429, 430, 430, 449, 450, 450, 468, 468, 473, 481, 567, 567, 567, 591, 591, 646, 646, 650, 650, 671, 725, 730], "ζ = 3/4*": [59, 59, 83, 108, 120, 120, 148, 148, 160, 161, 161, 185, 195, 195, 209, 218, 218, 227, 238, 253, 253, 258, 258, 261, 279, 279, 299, 299, 302, 332, 335, 335, 352, 352, 384, 403, 422, 426, 426, 434, 434, 445, 450, 450, 469, 472, 472, 489, 562, 562, 570, 589, 589, 650, 650, 654, 654, 665, 720, 741], "ζ = 3/2": [91, 98, 98, 110, 110, 136, 145, 145, 176, 176, 180, 180, 182, 194, 199, 217, 218, 218, 242, 250, 250, 251, 254, 254, 283, 283, 289, 290, 290, 328, 340, 340, 349, 349, 389, 418, 422, 429, 429, 435, 435, 440, 451, 451, 470, 478, 478, 493, 561, 561, 572, 582, 582, 654, 654, 655, 655, 660, 717, 746]}}, "density_of_states": {"bin_width_cm-1": 40, "percent_of_modes": [0, 2, 5, 6, 10, 7, 11, 8, 7, 3, 9, 10, 2, 1, 9, 1, 5, 1, 4]}, "mean_frequency_cm-1": 355, "mean_frequency_by_element_cm-1": {"Ti": 306, "Ta": 183, "O": 449}, "debye_temperature_of_the_mean_frequency_K": 681, "widest_gap_cm-1": 54, "branch_groups": [{"branches": 34, "range_cm-1": [0, 358], "kinetic_energy_percent": {"Ta": 51, "O": 35, "Ti": 14}}, {"branches": 14, "range_cm-1": [372, 503], "kinetic_energy_percent": {"O": 90}}, {"branches": 12, "range_cm-1": [557, 753], "kinetic_energy_percent": {"O": 96}}], "zero_point_energy_meV_per_atom": 66.0, "vibrational_free_energy_meV_per_atom": {"50 K": 66, "100 K": 65, "200 K": 56, "298 K": 41, "600 K": -43, "1000 K": -210}, "vibrational_entropy_J_per_K_mol_atoms": {"50 K": 0.9, "100 K": 4.0, "200 K": 11.7, "298 K": 18.6, "600 K": 33.7, "1000 K": 45.8}, "isochoric_heat_capacity_J_per_K_mol_atoms": {"50 K": 2.2, "100 K": 7.3, "200 K": 15.2, "298 K": 19.2, "600 K": 23.2, "1000 K": 24.3}, "isochoric_specific_heat_at_298_K_J_per_g_K": 0.28, "mean_on_site_force_constant_N_per_m": {"Ti": 314, "Ta": 432, "O": 212}, "rms_displacement_along_one_axis_at_298_K_Å": {"Ti": 0.06, "Ta": 0.05, "O": 0.071}, "rms_displacement_along_one_axis_at_0_K_Å": {"Ti": 0.038, "Ta": 0.025, "O": 0.053}, "rms_displacement_by_axis_at_298_K_Å": {"Ti": {"c": 0.058, "perpendicular to c": 0.061}, "Ta": {"c": 0.049, "perpendicular to c": 0.051}, "O": {"c": 0.073, "perpendicular to c": 0.071}}}, "structure": {"cell": {"a": 7.911, "c": 14.429}, "sites": [["Ti", "6c", 0, 0, 0.2255], ["Ta", "18f", 0.0223, 0.2162, 0.4226], ["O", "18f", 0.0271, 0.2079, 0.6737], ["O", "18f", 0.0752, 0.2376, 0.1657]], "relaxed_in": "r²SCAN+U (U = 1.4 eV on Ti)", "starting_structure": "a guess, made by putting other elements into another crystal's structure, and relaxing or resizing it with learned potentials"}, "ground_state": {"method": "r²SCAN+U", "program": "dft", "energy_above_hull_meV_per_atom": 10, "magnetic_order": "none"}, "notes_on_the_results": {"notes": ["The zone's boundary is listed only where a wave doubles the cell. The softest mode there has 83% of its kinetic energy on Ta and 11% on O, and moves the atoms mostly perpendicular to c."]}, "run_times": {"this_property": ["r²SCAN+U single point, 91 runs: from 14 s (20 atoms, 256 k-points) to 3.6 min (40 atoms, 128 k-points) on 16 vCPUs (AMD EPYC), summing to 2.4 h.", "r²SCAN+U DFPT permittivity and Born charges with their ground state (20 atoms, 80 k-points, 6×6×6 k-mesh for the field's response in a reduced basis): 5.6 min on 16 vCPUs (AMD EPYC).", "phonopy, phonon spectrum and thermal properties from given force constants (20 atoms): 5 s on 4 vCPUs (AMD EPYC).", "phonopy, phonon density of states from given force constants (20 atoms): 3 s on 4 vCPUs (AMD EPYC).", "phonopy, phonon dispersion from given force constants (20 atoms): 3 s on 4 vCPUs (AMD EPYC).", "Together these used 40 vCPU-hours."]}}